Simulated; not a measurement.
{"formula": "Fe3AsN", "space_group": "I4/mcm", "property": "orbital make-up of the electronic states", "method": {"name": "r²SCAN, with Löwdin's projections of the states", "program": "our DFT code", "known_error": "In our tests on 61 crystals, our DFT code and VASP agreed within 0.05 eV on a centre and 1 point on a share nine times in ten, but another choice of orbitals often changes a share by 10 to 60% of itself, and typically moves a centre by 0.1 eV, or by 0.3 for an early metal's d and 0.7 for a metal's p."}, "notes": ["Our DFT code projects the states on free atoms' orbitals, made orthogonal by Löwdin's method, and our own script averages over energy, so counts and shares are approximate.", "A shell's centre is the mean energy of the middle 80% of its filled states, over all its element's atoms, and its marks are the means around their 10% and 90% points. Its count includes its share of the bonds, so a formally empty shell has one too.", "What a shell has below the lowest energy that is counted, as in the 2s bands of N, O and F, is left out, so its count can be short.", "Energies are from the Fermi level, and states are counted down to −12 eV, or −17 for As 4s. A shell may have gaps between its marks, so its centre is a mean and needn't be a level. Weight in a distant band can pull a mark far out, and the centre too.", "Densities of states are of both spins, and are converged to about 5%, except beside narrow peaks and in dips. Those at the Fermi level are averaged over about 0.1 eV, so beside a steep edge they take in its tail.", "The rest of the states lies in shells that aren't named, such as most elements' outer s, or in no orbital, as between the atoms. Most metals' empty p shells aren't projected on, so their neighbours' counts and shares take in part of that weight.", "The remaining notes are on the crystal's structure and ground state.", "r²SCAN can give a metal moments that are too large, or that the real one lacks, and can choose the wrong order."], "caution": "The crystal's structure or ground state is in some doubt; see the notes after the results.", "values": {"filled_shells": {"Fe 3d": {"electrons_per_atom": 6.6, "centre_eV": -3.13, "lower_mark_eV": -5.8, "upper_mark_eV": -0.7}, "As 4s": {"electrons_per_atom": 1.7, "centre_eV": -12.2, "lower_mark_eV": -12.9, "upper_mark_eV": -6.1}, "As 4p": {"electrons_per_atom": 4.0, "centre_eV": -4.54, "lower_mark_eV": -7.1, "upper_mark_eV": -1.4}, "N 2p": {"electrons_per_atom": 4.4, "centre_eV": -5.89, "lower_mark_eV": -7.7, "upper_mark_eV": -1.8}}, "states_at_the_fermi_level_per_eV_per_atom": 0.48, "mean_states_per_eV_per_atom_in_ranges_from_the_fermi_level": {"−1.5 to 0 eV": 0.7, "−0.3 to 0 eV": 0.61, "0 to 0.3 eV": 0.47, "0 to 1.5 eV": 0.88}, "shares_at_the_fermi_level_percent": {"Fe 3d": 78, "N 2p": 8, "As 4p": 7, "As 4s": 2, "the rest": 6}, "states_at_the_fermi_level_per_eV_per_atom_of_its_element": {"Fe 3d": 0.62, "As 4s": 0.043, "As 4p": 0.17, "N 2p": 0.18}}, "structure": {"cell": {"a": 5.417, "c": 8.115}, "sites": [["Fe", "4a", 0, 0, 0.25], ["Fe", "8h", 0.1771, 0.6771, 0], ["As", "4b", 0, 0.5, 0.25], ["N", "4c", 0, 0, 0]], "relaxed_in": "r²SCAN", "starting_structure": "a calculated one from the Alexandria database"}, "ground_state": {"method": "r²SCAN", "program": "our DFT code", "energy_above_hull_meV_per_atom": 107, "magnetic_order": "antiferromagnetic"}, "notes_on_the_results": {"notes": ["Within 1.5 eV of the Fermi level the density of states, per eV and atom and averaged over about 0.1 eV, is highest (1.46) at +1.40 eV. Within 1.5 eV of the Fermi level it is lowest (0.44) at +0.10 eV.", "The remaining notes are on the crystal's structure and ground state.", "In its magnetic order, a distortion shifts atoms by up to 0.03 Å, which is averaged out in the structure that is given."]}, "run_times": {"this_property": ["Our DFT code, r²SCAN single point with density of states (20 atoms, 245 k-points, 1,152-point k-mesh for the density of states, spin-polarised): 60 s on 16 vCPUs (AMD EPYC)."]}}